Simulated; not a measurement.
{"formula": "Sr2RhCu3Sb4", "space_group": "P-4m2", "property": "Mössbauer parameters", "of": {"nucleus": "121Sb"}, "method": {"name": "r²SCAN", "program": "dft", "known_error": "In our tests its isomer shifts missed 16 measured ones by 0.5 mm/s on average, and its quadrupole couplings missed 83 measured ones of various elements, three of them Sb's, by 10% in the median."}, "notes": ["The parameters are for atoms at rest. Velocities are for the γ ray of 37.13 keV. The coupling is eQVzz, for the ground level's tabulated quadrupole moment Q of −543 mb (Stone, IAEA, INDC(NDS)-0833, 2021). A site's number counts its element's sites in the structure's order.", "The isomer shift is against InSb, from the density at the nucleus by a straight line that is fitted to the measured shifts of 16 sites. In our tests that line put InSb itself at +0.47 mm/s, and not at zero. How well it ranks similar crystals hasn't been tested.", "Spin–orbit coupling is left out, which can move the gradients at and beside Sb. In our tests it moved some heavy elements' by next to nothing, and Bi's in Bi₂Se₃ by over half."], "structure": {"cell": {"a": 4.628, "c": 10.464}, "sites": [["Sr", "2g", 0, 0.5, 0.2397], ["Rh", "1a", 0, 0, 0], ["Cu", "1b", 0.5, 0.5, 0], ["Cu", "2g", 0, 0.5, 0.6295], ["Sb", "1c", 0.5, 0.5, 0.5], ["Sb", "1d", 0, 0, 0.5], ["Sb", "2g", 0, 0.5, 0.8765]], "relaxed_in": "r²SCAN", "starting_structure": "a calculated one from the Alexandria database"}, "values": {"sites": {"Sb1": {"isomer_shift_mm_per_s": -1.26, "quadrupole_coupling_mm_per_s": 11.68, "Vzz_1e21_V_per_m2": -26.6, "asymmetry": 0, "Vzz_axis": "along c"}, "Sb2": {"isomer_shift_mm_per_s": -1.26, "quadrupole_coupling_mm_per_s": 10.54, "Vzz_1e21_V_per_m2": -24.0, "asymmetry": 0, "Vzz_axis": "along c"}, "Sb3": {"isomer_shift_mm_per_s": 1.82, "quadrupole_coupling_mm_per_s": 1.03, "Vzz_1e21_V_per_m2": -2.36, "asymmetry": 0.02, "Vzz_axis": "at right angles to c"}}, "mean_isomer_shift_mm_per_s": 0.28}, "ground_state": {"method": "r²SCAN", "program": "dft", "energy_above_hull_meV_per_atom": 121, "magnetic_order": "none"}, "notes_on_the_results": {"notes": ["By Löwdin's projections, Sb1's valence shell holds 1.69 s and 3.62 p electrons, of which the p orbital along the axis of Vzz holds 1.41 electrons, and the two across it 1.11 each on average; Sb2's valence shell holds 1.69 s and 3.61 p electrons, of which the p orbital along the axis of Vzz holds 1.38 electrons, and the two across it 1.11 each on average; Sb3's valence shell holds 1.51 s and 3.75 p electrons, of which the p orbital along the axis of Vzz holds 1.21 electrons, and the two across it 1.27 each on average. These counts move charge from anions to cations, so they compare only between sites with like neighbours, and to about 0.03 electron. In our tests such counts followed large changes of a gradient, but not always those of about 10%. In a few test crystals an s electron was worth about −19 mm/s of shift, and a p electron +1."]}, "run_times": {"this_property": ["r²SCAN single point with electric field gradients (10 atoms, 1,800 k-points): 73 s on 16 vCPUs (Intel Xeon).", "r²SCAN single point with electric field gradients (10 atoms, 784 k-points): 1.7 min on 4 vCPUs (Intel Xeon).", "r²SCAN single point (10 atoms, 384 k-points): 90 s on 4 vCPUs (Intel Xeon).", "Together these used 32 vCPU-minutes."]}}